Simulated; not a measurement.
{"formula": "SrY2O4", "space_group": "Fd-3m", "property": "point defect", "of": {"defect": "N on O's site"}, "method": {"name": "HSE06 supercell at one k-point, with the atoms held where r²SCAN left them after a search in PBEsol, and corrected for its size, with a higher spin's energy counted from its closed shell's by a second code", "program": "VASP 6.6.1, with our DFT code for the band gap and the permittivities, our DFT code for the energy of a higher spin against its closed shell, and pydefect 0.10.1 for the correction", "known_error": "Only two deep acceptors' levels were checked, which were 0.06 and 0.13 eV deeper than measured. None of those checks against measurement had a state whose energy was counted from its closed shell's by a second code, as one is here."}, "notes": ["The remaining notes are on the crystal's structure and ground state.", "The gap in r²SCAN is typically 20 to 30% too narrow, by our tests."], "caution": "Some of these results are doubtful; see the notes after them.", "structure": {"origin_choice": 2, "cell": {"a": 9.78}, "sites": [["Sr", "8a", 0.125, 0.125, 0.125], ["Y", "16d", 0.5, 0.5, 0.5], ["O", "32e", 0.2669, 0.2669, 0.2669]], "relaxed_in": "r²SCAN", "starting_structure": "a calculated one from the Open Quantum Materials Database"}, "values": {"host_band_gap_eV": 5.28, "stable_charges": null, "transition_levels": [{"charges": "+3/+2", "above_valence_band_eV": null, "below_conduction_band_eV": null}, {"charges": "+2/+1", "above_valence_band_eV": null, "below_conduction_band_eV": null}, {"charges": "+1/0", "above_valence_band_eV": null, "below_conduction_band_eV": null}, {"charges": "0/-1", "above_valence_band_eV": 2.28, "below_conduction_band_eV": 3.0}]}, "ground_state": {"method": "r²SCAN", "program": "our DFT code", "energy_above_hull_meV_per_atom": 26, "magnetic_order": "none"}, "notes_on_the_results": {"notes": ["Charges from +3 to −1 were calculated, in a supercell of 56 atoms whose images lie 9.8 Å apart. There, at one mean-value k-point, away from Γ, VASP relaxed 21 defect structures with PBEsol, and then, with r²SCAN, the best at each charge that the defect held. A relaxation stops, often at its first step in the second functional, once it is predicted to gain under 4 meV more in the first or 8 meV in the second, and that gain is counted. One that runs out of steps may have up to 50 meV left. The size correction (after Kumagai and Oba) uses a static permittivity of 13.0.", "VASP then ran HSE06 on five of the defect's structures and on the perfect cell, with the atoms held. Those are the states that were stable in r²SCAN or might become so, and the hybrid hasn't tested any other charge. The valence-band top is the perfect cell's highest level, moved by r²SCAN's step from its k-point to the true top, and the gap of 5.3 eV is HSE06's by our DFT code.", "The level (0/−1) lies 2.28 eV above the valence-band top and 3.00 eV below the conduction-band bottom.", "At a charge of −1, it has 3 Y at 2.24 Å and 1 Sr at 2.41 Å, where O had 3 Y at 2.29 Å and 1 Sr at 2.40 Å. At a charge of 0, with one unpaired electron and 74% of the atoms' spin on one N, it has 3 Y at 2.35 to 2.40 Å and 1 Sr at 2.50 Å, where O had 3 Y at 2.29 Å and 1 Sr at 2.40 Å. At a charge of +1, with two unpaired electrons and 79% of the atoms' spin on one N, it has 3 Y at 2.47 Å, 1 Sr at 2.53 Å and 2 O at 2.94 Å, where O had 3 Y at 2.29 Å, 1 Sr at 2.40 Å and 2 O at 2.99 Å. At a charge of +2, with one unpaired electron and 65% of the atoms' spin on one N, it has 1 O at 1.41 Å and 2 Y at 2.33 Å, where O had 3 Y at 2.29 Å and 1 Sr at 2.40 Å (of which 1 Sr is now 2.69 Å away and 1 Y is now 2.85 Å away), and lies 0.7 Å off the site, and one O atom has moved 1.1 Å towards the defect's site. At a charge of +3, with two unpaired electrons and 78% of the atoms' spin on one N and one O, it has 1 O at 1.30 Å and 2 Y at 2.33 Å, where O had 3 Y at 2.29 Å and 1 Sr at 2.40 Å (of which 1 Sr is now 3.28 Å away and 1 Y is now 3.65 Å away), and lies 1.5 Å off the site.", "Where a closed shell's last filled and first empty orbitals lay close in energy and were at least partly localised, our DFT code relaxed it in r²SCAN both without spin and as a triplet. For the charge of +3, where they lay 0.48 eV apart, the triplet was then relaxed in VASP too, and there it lies 0.60 eV lower than the closed shell, and so takes its place. Our DFT code then ran HSE06 on both spins, each held at its own structure in r²SCAN. The higher spin's energy is VASP's for the closed shell plus our DFT code's difference, and its atoms' spins are our DFT code's, by Hirshfeld's partition. In HSE06 the triplet at +3 is 0.65 eV lower than the closed shell, and takes its place. No state with opposed spins and no net moment was sought.", "At a charge of +3, HSE06 leaves a force of 1.0 eV/Å, net of any in the perfect cell, on an atom, so that state might gain up to some tenths of an eV by relaxing.", "Each charge's spin was chosen at a k-point that splits degenerate levels, and in PBEsol unless another came close there or a triplet was run as above, so a higher one may be the true one. Only the nearest neighbours are listed, so longer bonds may be left out.", "The charge +1 came out stable by no more than this method's error, so it may not be stable at all. HSE06 often makes so wide a gap too narrow, by a few tenths of an eV or, in the widest, by over 2 eV, so levels may lie further from one edge or both than is given, and one just inside the true gap may be missed.", "With two or more holes, this defect may have a lower structure than the search found, since the atoms around it can then bond or move in more ways than were tried. So the values that this is likeliest to change aren't given, and the others are for the structures that were found.", "The remaining notes are on the crystal's structure and ground state.", "The crystal lies 26 meV per atom above another structure of this formula, a measured one (COD 2002282) in space group Pnma."]}, "run_times": {"this_property": ["Our DFT code, r²SCAN single point (14 atoms, 4×4×4 k-mesh): 7 s on 4 vCPUs (AMD EPYC).", "Our DFT code, HSE06 single point with band energies (14 atoms, 3×3×3 k-mesh, bands at 1 k-point): 18 s on 16 vCPUs (AMD EPYC).", "Our DFT code, r²SCAN single point with band energies (14 atoms, 5×5×5 k-mesh, bands at 4 k-points): 9 s on 4 vCPUs (AMD EPYC).", "Our DFT code, r²SCAN DFPT Γ-point phonons, permittivity and Born charges with their ground state (14 atoms, 4×4×4 k-mesh, further k-points of its own for the field's response): 29 s on 16 vCPUs (AMD EPYC).", "pydefect, finite-size charge corrections, 30 runs: 2 to 4 s each on 4 vCPUs, summing to 69 s.", "Our DFT code, r²SCAN relaxation of a supercell's atoms, to compare its spins, 2 runs (56 atoms, 1 k-point): 39 s (2 steps) and 4.7 min (spin-polarised, 6 steps) on 4 vCPUs (Intel Xeon).", "Our DFT code, HSE06 single point of a supercell, to compare its spins, 2 runs (56 atoms, 1 k-point): 6.5 min and 9.0 min (spin-polarised) on 4 vCPUs (Intel Xeon).", "Its runs, timed or not, include those on the perfect crystal, and the semilocal search for the defect's structures."]}}